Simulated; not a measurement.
{"formula": "C12H4N2S2", "space_group": "P-1", "property": "band gap", "method": {"name": "HSE06, without phonons or spin–orbit coupling, but for the values that name the coupling", "program": "dft", "known_error": ""}, "notes": ["Coordinates of k are in the reciprocal axes of the conventional cell."], "structure": {"cell": {"a": 3.757, "b": 7.729, "c": 16.859, "alpha": 98.76, "beta": 94.82, "gamma": 95.57}, "sites": [["C", "2i", 0.0171, 0.3092, 0.1457], ["C", "2i", 0.044, 0.6246, 0.7741], ["C", "2i", 0.0743, 0.2772, 0.2855], ["C", "2i", 0.1878, 0.4687, 0.7544], ["C", "2i", 0.2029, 0.4167, 0.5932], ["C", "2i", 0.2419, 0.384, 0.6736], ["C", "2i", 0.2886, 0.2773, 0.5404], ["C", "2i", 0.2982, 0.3515, 0.8096], ["C", "2i", 0.3261, 0.3449, 0.8933], ["C", "2i", 0.3623, 0.2204, 0.6798], ["C", "2i", 0.4001, 0.2013, 0.7639], ["C", "2i", 0.4497, 0.1914, 0.9092], ["H", "2i", 0.1197, 0.5357, 0.5746], ["H", "2i", 0.2585, 0.4451, 0.9399], ["H", "2i", 0.285, 0.2619, 0.4755], ["H", "2i", 0.4995, 0.1502, 0.9671], ["N", "2i", 0.0758, 0.2539, 0.0809], ["N", "2i", 0.1806, 0.1968, 0.3333], ["S", "2i", 0.4156, 0.1079, 0.5884], ["S", "2i", 0.4702, 0.9437, 0.1769]], "relaxed_in": "r²SCAN+rVV10", "starting_structure": "a measured one from the Crystallography Open Database"}, "values": {"band_gap_eV": 1.0, "gap_type": "direct", "valence_top_at": "Γ", "conduction_bottom_at": "Γ", "least_direct_gap_eV": 1.0, "band_gap_with_spin_orbit_eV": 1.0}, "ground_state": {"method": "r²SCAN+rVV10", "program": "dft", "energy_above_hull_meV_per_atom": 380, "band_gap_eV": 0.46, "magnetic_order": "none"}, "notes_on_the_results": {"notes": ["The conduction bands are as low at the zone-boundary point k = (0, 0, 0.5), to within 0.01 eV.", "Spin–orbit coupling doesn't change the gap in r²SCAN on this structure, and so is taken not to change HSE06's."]}, "run_times": {"this_property": ["HSE06 single point with band energies (40 atoms, 36 k-points, bands at 4 k-points): 60 s on 32 vCPUs (AMD EPYC).", "r²SCAN single point, 2 runs (40 atoms): 6 s (24 k-points) and 26 s (96 k-points) on 16 vCPUs (AMD EPYC).", "r²SCAN single point with band energies, 2 runs (40 atoms, 48 k-points): 15 s (bands at 22 k-points) and 51 s (bands at 166 k-points) on 16 vCPUs.", "r²SCAN+SOC single point with band energies (40 atoms, 36 k-points, with a search for the band edges over many further k-points): 29 s on 16 vCPUs (Intel Xeon).", "Together these used 66 vCPU-minutes.", "Of these, the runs added for a study of the band edges with spin–orbit coupling (methods run: r²SCAN, r²SCAN+SOC) used 34 vCPU-minutes.", "A calculation may also rest on runs that weren't added for it."]}}